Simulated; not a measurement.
{"formula": "KDyO2", "space_group": "R-3m", "property": "relaxed structure and formation energy", "method": {"name": "r²SCAN", "program": "our DFT code", "known_error": "On compounds of trivalent lanthanides with 4f in the core in our tests, it missed measured volumes by 1.5% and five formation enthalpies by 0.1 eV per atom on average. Its competing phases and elements may have used any of our builds. Put on one zero, their energies agreed within 0.13 meV per atom in nine of ten, but about one magnetic run in fifty ended in another state."}, "notes": ["A learned potential took the relaxation's first steps, and DFT finished it. No distortion of lower symmetry was looked for, except any that an order of spins or orbitals brings, so the crystal may be unstable against one.", "The hull is built from a list of measured and predicted phases of these elements, in the same method. Most of those were relaxed by a learned potential and then loosely by DFT, which in a few left the potential's cell as it was.", "The formation energy is relative to bcc K, hcp Dy (taken without spin, though weak 5d moments would lower that metal by about 20 meV per atom in r²SCAN with 4f frozen) and O₂ molecules.", "The relaxed crystal is itself among the listed phases, one from the Materials Project.", "Dy is calculated as trivalent, with its 4f electrons held in the core, so their moment and levels are left out. Its PAW file is pslibrary's, regenerated with an added f projector that was set by agreement with VASP.", "Holding 4f in the core leaves false steps in formation energy from one lanthanide to the next. In our tests against measurement, and relative to La₂O₃, the sesquioxides in plain r²SCAN are bound too weakly by 0.4 eV for each Pr, 0.25 for Nd and 0.1 for Sm, and too strongly by up to 0.1 for Tb to Er and 0.2 for Tm. Gd's and Lu's, with 4f in the valence, are 0.15 and 0.2 too weak on that scale. The steps are smaller in alloys. The energy above the hull mostly cancels these steps. A frozen 4f shell overstates the lanthanides' contraction. In our r²SCAN tests against measured cells, insulators' volumes were typically 2% too large with Pr or Nd and 1 to 2% too small with Dy to Tm, against 0.5% too large with Y, La or Lu.", "The gap in r²SCAN is usually too narrow, but the 4f levels that are left out, above all Pr's and Tb's, can really lie inside a wide gap, and make the real one narrower still."], "caution": "Some of these results are doubtful; see the notes after them.", "values": {"formation_energy_eV_per_atom": -3.036, "energy_above_hull_meV_per_atom": 0, "band_gap_eV": 4.48, "gap_is_direct": false, "least_direct_gap_eV": 4.72, "density_g_per_cm3": 6.07, "volume_Å3_per_atom": 15.99, "magnetic_order_without_4f_moments": "none", "dimensions_of_bonding": 3, "is_polar": false, "nearest_neighbours_Å": {"Dy–O": 2.3, "K–O": 2.78}, "neighbours": {"K": "6 O at 2.78 Å [KO₆ octahedron, angles 77 to 103°]", "Dy": "6 O at 2.30 Å [DyO₆ octahedron, angles 83 to 97°]", "O": "3 Dy at 2.30 Å and 3 K at 2.78 Å"}, "shortest_distances_of_other_pairs_Å": {"K–K": 3.45, "Dy–Dy": 3.45, "K–Dy": 3.68}, "lowest_mixture_of_other_formulas": [{"formula": "Dy2O3", "space_group": "Ia-3", "share_of_atoms": 0.625, "formation_energy_eV_per_atom": -3.911, "structure_is_from": "the Materials Project"}, {"formula": "K2O", "space_group": "Fm-3m", "share_of_atoms": 0.375, "formation_energy_eV_per_atom": -1.167, "structure_is_from": "the Materials Project"}], "energy_above_that_mixture_meV_per_atom": -154}, "measured": ["Measured: density 6.01 g/cm³ (α-NaFeO2 type, X-ray density)."], "structure": {"cell": {"a": 3.453, "c": 18.583}, "sites": [["K", "3a", 0, 0, 0], ["Dy", "3b", 0, 0, 0.5], ["O", "6c", 0, 0, 0.2287]], "relaxed_in": "r²SCAN", "before_relaxation": {"source": "a calculated one from the Materials Project", "space_group": "R-3m", "cell": {"a": 3.452, "c": 18.608}, "sites": [["K", "3a", 0, 0, 0], ["Dy", "3b", 0, 0, 0.5], ["O", "6c", 0, 0, 0.2287]]}}, "notes_on_the_results": {"notes": ["Through its 6 O, Dy shares edges with 6 Dy. That count leaves out K.", "Another structure of this formula, one built by analogy with a form of KNdO₂, in space group P6_3/mmc, lies 3 meV per atom above the crystal, which counts as a tie, and has nearly the same volume.", "No moments survive from a start with parallel spins.", "The band gap is indirect, from Γ to the zone-boundary point k = (0, 0.5, 1). The least direct gap lies at the zone-boundary point k = (0, 0.5, 1). Here k is in the reciprocal axes of the conventional cell."]}, "run_times": {"relaxation_and_ground_state": ["The learned potential PET-OMat, first guess at the structure, which DFT may not use (4 atoms): 10 s on 4 vCPUs (Intel Xeon).", "Our DFT code, r²SCAN single point, 2 runs (4 atoms): 5 s (578 k-points) and 6 s (196 k-points, spin-polarised) on 4 vCPUs (Intel Xeon).", "Our DFT code, r²SCAN relaxation (4 atoms, 196 k-points, 5 steps): 10 s on 4 vCPUs (Intel Xeon Platinum 8259CL).", "Our DFT code, r²SCAN single point with band energies, 2 runs (4 atoms, 196 k-points): 3 s (bands at 99 k-points) and 4 s (bands at 8 k-points) on 4 vCPUs.", "Together these used 2.5 vCPU-minutes."]}}